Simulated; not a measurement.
{"material": "amorphous Si₀.₉B₀.₁O₁.₉₅ on SiGe", "family": "amorphous insulators on silicon, germanium and other cubic channels", "design": {"channel": "SiGe", "host": "Si", "guest": "B", "share": 0.1, "nitrogen": 0}, "what": "one cell of amorphous Si₀.₉B₀.₁O₁.₉₅", "formula": "B4O78Si36", "method": "Quenched from the melt with the learned potential PET-MAD, which also gave the vibrations, and relaxed with its cell in r²SCAN (our DFT code). The gap with vibrations is from one snapshot, so its difference from the gap at rest is noisy. A gap is at Γ. It passes over one filled level for every 20 anions, and up to as many empty ones that are spread over fewer than ten atoms. The optical permittivity is from r²SCAN in VASP.", "check_against_measurements": {"summary": "This method failed its check, against internal photoemission from one group on 12 channels and photoemission from seven groups on silicon. Between channels, a change in the insulator's conduction edge over the channel's valence edge was 0.68 eV off (root mean square), where 0.5 was allowed and predicting no change gives 0.70. A change of insulator was 0.69 eV off for electrons, against 0.64, and 0.87 for holes, against 0.92. Without silica, both were about twice as far off as predicting no change. Against internal photoemission, the conduction edges of insulators other than silica lay 0.5 eV too low on silicon, on average, and 0.5 eV too high on germanium. Barriers for holes were 0.7 eV too high on average, and Al₂O₃'s and HfO₂'s on silicon 0.9 to 2.3 eV too high. Nine of the alloy channels weren't compared, SiGe among them. The channel's gap, which the barrier for electrons subtracts, is unchecked, as are the density, the permittivity and the bonds.", "properties": {}}, "caveats": ["By our own rule, a cell is partly crystallised if its cations' strongest Bragg peak is over half a perfect crystal's. Glassy ones have 0.15 to 0.4 of it, and some lie between.", "The hybrid's gaps of these glasses can miss those of real films by about 2 eV either way. Silica's is 9.9 eV against a measured 8.9 (Afanas'ev and Stesmans, 2000)."], "quench_ps": 13.8, "partly_crystallised": false, "density_g_cm3": 2.286, "optical_permittivity_zz": 2.19, "gap_ev": {"r2scan": 5.842, "hse06": 6.987, "dielectric_dependent_pbe0": 9.94, "dielectric_dependent_pbe0_with_vibrations": 9.417}, "cations": {"B": {"anions_around": 3.25, "median_bond_angstrom": 1.379}, "Si": {"anions_around": 4.0, "median_bond_angstrom": 1.621}}, "largest_force_left_ev_angstrom": 0.033, "structure_from_learned_potential": {"lattice_angstrom": [[11.832, 0.0, 0.0], [0.0, 11.832, 0.0], [0.0, 0.0, 11.832]], "sites_fractional": [["O", 0.2968, 0.6936, 0.2319], ["O", 0.0406, 0.805, 0.4473], ["O", 0.4237, 0.0958, 0.327], ["O", 0.3117, 0.9355, 0.1931], ["O", 0.7515, 0.2255, 0.416], ["O", 0.539, 0.2364, 0.4679], ["O", 0.8569, 0.6796, 0.0144], ["Si", 0.3974, 0.2838, 0.8702], ["O", 0.5942, 0.8616, 0.4175], ["O", 0.9938, 0.0057, 0.4268], ["O", 0.7476, 0.4447, 0.4368], ["O", 0.6448, 0.0422, 0.4881], ["O", 0.4552, 0.3502, 0.7658], ["O", 0.4748, 0.7119, 0.8293], ["Si", 0.132, 0.406, 0.0657], ["O", 0.1115, 0.4046, 0.9292], ["Si", 0.5291, 0.6853, 0.7042], ["Si", 0.8675, 0.745, 0.898], ["O", 0.0143, 0.5302, 0.3413], ["O", 0.9908, 0.8037, 0.8903], ["O", 0.0518, 0.1326, 0.1174], ["Si", 0.1443, 0.4844, 0.5887], ["Si", 0.2646, 0.4016, 0.3718], ["Si", 0.7308, 0.3035, 0.7183], ["Si", 0.4188, 0.1978, 0.4205], ["O", 0.572, 0.4376, 0.1129], ["Si", 0.2845, 0.9431, 0.0565], ["O", 0.2663, 0.2697, 0.8377], ["O", 0.2449, 0.7218, 0.4258], ["Si", 0.9411, 0.0845, 0.0551], ["Si", 0.1588, 0.3535, 0.8095], ["Si", 0.822, 0.6848, 0.1438], ["O", 0.8635, 0.7876, 0.6577], ["O", 0.9856, 0.0129, 0.9481], ["O", 0.7342, 0.5797, 0.1641], ["O", 0.9227, 0.3311, 0.3358], ["B", 0.9895, 0.8945, 0.3915], ["O", 0.1876, 0.455, 0.7189], ["O", 0.5434, 0.5022, 0.9023], ["O", 0.6775, 0.0397, 0.9048], ["Si", 0.9804, 0.301, 0.6434], ["O", 0.0312, 0.4068, 0.5736], ["Si", 0.7959, 0.674, 0.6906], ["O", 0.4805, 0.1708, 0.8841], ["O", 0.7729, 0.4012, 0.0233], ["B", 0.6863, 0.9433, 0.4259], ["O", 0.938, 0.6546, 0.21], ["O", 0.6493, 0.2105, 0.0375], ["O", 0.7208, 0.9525, 0.7036], ["Si", 0.4305, 0.8368, 0.8667], ["Si", 0.0249, 0.4048, 0.2857], ["Si", 0.7655, 0.2707, 0.9914], ["B", 0.9344, 0.61, 0.3151], ["O", 0.2592, 0.9807, 0.4137], ["O", 0.2223, 0.1287, 0.2495], ["O", 0.3166, 0.4918, 0.2841], ["O", 0.6345, 0.6418, 0.4584], ["Si", 0.5384, 0.4578, 0.7718], ["O", 0.3084, 0.9783, 0.641], ["O", 0.1671, 0.8868, 0.0092], ["Si", 0.2279, 0.8944, 0.7131], ["Si", 0.6564, 0.1736, 0.4992], ["O", 0.7329, 0.362, 0.2345], ["O", 0.7623, 0.8359, 0.8882], ["O", 0.4022, 0.5641, 0.0784], ["O", 0.1315, 0.9491, 0.7942], ["Si", 0.0017, 0.0677, 0.5478], ["Si", 0.1414, 0.738, 0.5127], ["O", 0.5404, 0.9077, 0.8261], ["O", 0.4907, 0.7513, 0.5909], ["O", 0.8611, 0.3322, 0.7039], ["O", 0.8462, 0.6372, 0.3841], ["O", 0.7291, 0.9757, 0.3144], ["Si", 0.6108, 0.1547, 0.9179], ["O", 0.2425, 0.4497, 0.4987], ["Si", 0.3018, 0.5703, 0.1733], ["O", 0.134, 0.078, 0.5767], ["Si", 0.2599, 0.0484, 0.5352], ["O", 0.1445, 0.354, 0.3259], ["O", 0.194, 0.5225, 0.1025], ["Si", 0.6766, 0.9247, 0.8283], ["O", 0.3929, 0.8848, 0.9918], ["O", 0.8039, 0.5796, 0.5946], ["O", 0.9584, 0.1975, 0.5579], ["O", 0.065, 0.2741, 0.7487], ["O", 0.4067, 0.3563, 0.986], ["Si", 0.307, 0.0301, 0.2935], ["O", 0.4966, 0.5534, 0.6865], ["O", 0.6621, 0.4193, 0.7288], ["Si", 0.0709, 0.9124, 0.9114], ["O", 0.1718, 0.8093, 0.6247], ["Si", 0.5419, 0.7464, 0.4597], ["O", 0.2625, 0.0803, 0.0376], ["O", 0.7808, 0.8948, 0.4906], ["O", 0.3139, 0.8373, 0.7991], ["O", 0.2049, 0.292, 0.093], ["O", 0.8585, 0.0123, 0.1347], ["O", 0.0199, 0.4017, 0.1468], ["O", 0.1088, 0.6142, 0.5646], ["Si", 0.7883, 0.3411, 0.3576], ["Si", 0.1854, 0.1603, 0.1221], ["Si", 0.8204, 0.9213, 0.2332], ["Si", 0.7045, 0.4505, 0.1358], ["O", 0.8554, 0.6412, 0.8085], ["B", 0.3272, 0.7107, 0.3454], ["O", 0.7111, 0.2481, 0.8525], ["O", 0.9365, 0.8753, 0.2921], ["O", 0.9263, 0.996, 0.636], ["O", 0.6642, 0.7018, 0.7164], ["O", 0.7699, 0.8068, 0.1727], ["O", 0.3596, 0.3065, 0.3674], ["Si", 0.8199, 0.9107, 0.6176], ["Si", 0.4794, 0.4686, 0.0196], ["O", 0.3376, 0.1588, 0.524], ["O", 0.4384, 0.7133, 0.3744], ["Si", 0.7547, 0.5779, 0.4668], ["O", 0.684, 0.2124, 0.6312], ["O", 0.8758, 0.197, 0.0059]]}, "structure_after_r2scan": {"lattice_angstrom": [[11.774, -0.016, 0.284], [-0.016, 12.169, -0.19], [0.284, -0.19, 11.683]], "sites_fractional": [["O", 0.2874, 0.6755, 0.2435], ["O", 0.0423, 0.7934, 0.4389], ["O", 0.4207, 0.0963, 0.3215], ["O", 0.3054, 0.9341, 0.1917], ["O", 0.752, 0.2414, 0.43], ["O", 0.535, 0.2363, 0.4645], ["O", 0.8223, 0.6755, 0.0057], ["Si", 0.4097, 0.3021, 0.858], ["O", 0.5824, 0.8701, 0.4349], ["O", 0.0087, 0.9912, 0.4274], ["O", 0.7437, 0.4599, 0.4426], ["O", 0.6418, 0.0521, 0.4921], ["O", 0.483, 0.3661, 0.7609], ["O", 0.4765, 0.7056, 0.8248], ["Si", 0.1405, 0.3929, 0.0611], ["O", 0.1201, 0.3978, 0.9248], ["Si", 0.5403, 0.6872, 0.6976], ["Si", 0.8476, 0.7537, 0.9011], ["O", 0.0253, 0.5386, 0.3202], ["O", 0.972, 0.8094, 0.9089], ["O", 0.0436, 0.1302, 0.1313], ["Si", 0.1392, 0.4905, 0.5867], ["Si", 0.2659, 0.3978, 0.3688], ["Si", 0.7412, 0.2899, 0.7255], ["Si", 0.415, 0.1928, 0.423], ["O", 0.5704, 0.4365, 0.1155], ["Si", 0.272, 0.9362, 0.057], ["O", 0.2836, 0.2877, 0.8147], ["O", 0.254, 0.7225, 0.4408], ["Si", 0.9363, 0.0791, 0.0675], ["Si", 0.1687, 0.359, 0.797], ["Si", 0.815, 0.6764, 0.1418], ["O", 0.8721, 0.8183, 0.6599], ["O", 0.9865, 0.0179, 0.9524], ["O", 0.7352, 0.5698, 0.1729], ["O", 0.9185, 0.3493, 0.3377], ["B", 0.9947, 0.8835, 0.3903], ["O", 0.1849, 0.4654, 0.7148], ["O", 0.5642, 0.5122, 0.9068], ["O", 0.6448, 0.0357, 0.9227], ["Si", 0.9964, 0.2945, 0.6306], ["O", 0.0284, 0.4106, 0.5731], ["Si", 0.8001, 0.7064, 0.6783], ["O", 0.4804, 0.1873, 0.8775], ["O", 0.7749, 0.3892, 0.0307], ["B", 0.6781, 0.9477, 0.4354], ["O", 0.9418, 0.649, 0.1842], ["O", 0.6354, 0.2146, 0.0454], ["O", 0.7187, 0.9727, 0.7191], ["Si", 0.4209, 0.8257, 0.8586], ["Si", 0.0273, 0.4094, 0.2805], ["Si", 0.7604, 0.2611, 0.0027], ["B", 0.9427, 0.6109, 0.2923], ["O", 0.2601, 0.9792, 0.4135], ["O", 0.2194, 0.1259, 0.2506], ["O", 0.3328, 0.4755, 0.2782], ["O", 0.6394, 0.6553, 0.4429], ["Si", 0.5737, 0.4649, 0.775], ["O", 0.3094, 0.9613, 0.6401], ["O", 0.151, 0.8811, 0.0214], ["Si", 0.2238, 0.8825, 0.7135], ["Si", 0.6511, 0.1804, 0.5038], ["O", 0.7222, 0.3615, 0.2448], ["O", 0.7442, 0.8441, 0.8954], ["O", 0.4111, 0.5716, 0.0806], ["O", 0.1324, 0.9381, 0.8052], ["Si", 0.0116, 0.0681, 0.5417], ["Si", 0.1356, 0.7343, 0.5141], ["O", 0.5271, 0.9021, 0.8172], ["O", 0.4811, 0.7341, 0.5876], ["O", 0.8736, 0.2949, 0.6986], ["O", 0.8519, 0.6367, 0.3643], ["O", 0.724, 0.9688, 0.3205], ["Si", 0.6012, 0.1577, 0.9243], ["O", 0.2406, 0.4582, 0.4929], ["Si", 0.3074, 0.5585, 0.1767], ["O", 0.1363, 0.0617, 0.5905], ["Si", 0.2641, 0.0371, 0.5417], ["O", 0.1444, 0.3588, 0.3213], ["O", 0.2069, 0.5027, 0.104], ["Si", 0.6603, 0.9284, 0.8352], ["O", 0.3766, 0.8738, 0.985], ["O", 0.8102, 0.6134, 0.5799], ["O", 0.9948, 0.1999, 0.5305], ["O", 0.0843, 0.2756, 0.7313], ["O", 0.4094, 0.374, 0.9771], ["Si", 0.3038, 0.0306, 0.292], ["O", 0.5522, 0.5551, 0.6827], ["O", 0.6986, 0.4138, 0.7474], ["Si", 0.0617, 0.9091, 0.922], ["O", 0.1523, 0.809, 0.6275], ["Si", 0.5386, 0.7491, 0.4564], ["O", 0.2522, 0.068, 0.035], ["O", 0.7699, 0.9025, 0.5004], ["O", 0.3087, 0.8151, 0.7872], ["O", 0.2048, 0.2769, 0.0837], ["O", 0.8589, 0.9964, 0.1413], ["O", 0.0233, 0.3928, 0.1413], ["O", 0.0998, 0.6146, 0.5641], ["Si", 0.7831, 0.3527, 0.3656], ["Si", 0.1795, 0.1526, 0.1237], ["Si", 0.8186, 0.9095, 0.2403], ["Si", 0.7018, 0.4447, 0.1434], ["O", 0.8462, 0.6637, 0.7957], ["B", 0.3289, 0.7052, 0.35], ["O", 0.7173, 0.2337, 0.8594], ["O", 0.9337, 0.8664, 0.2964], ["O", 0.9122, 0.0274, 0.6299], ["O", 0.6668, 0.7405, 0.6988], ["O", 0.7675, 0.7952, 0.1849], ["O", 0.3477, 0.2957, 0.3792], ["Si", 0.8151, 0.9328, 0.623], ["Si", 0.4886, 0.4764, 0.0194], ["O", 0.3418, 0.1455, 0.5326], ["O", 0.4426, 0.7154, 0.3642], ["Si", 0.7575, 0.5921, 0.4562], ["O", 0.6699, 0.2167, 0.6397], ["O", 0.863, 0.1842, 0.027]]}, "run_times": ["r²SCAN and HSE06 on the channel's crystal in our DFT code (8 atoms): 40 s on 16 vCPUs (AMD EPYC).", "melt, quench and vibrations of the glass with PET-MAD, 6 runs (118 atoms): 2,269 to 2,342 s each on 4 vCPUs (AMD EPYC).", "r²SCAN relaxation of the glass in our DFT code, 6 runs (118 atoms): 123 to 298 s each on 16 vCPUs (AMD EPYC).", "levels of the glass in our DFT code, once with HSE06 and twice with dielectric-dependent PBE0, 6 runs (118 atoms): 240 to 403 s each on 16 vCPUs (AMD EPYC, Intel Xeon).", "melt and quench of the insulator on the channel with PET-MAD, 10 runs (234 atoms): 546 to 1,451 s each on 16 vCPUs (AMD EPYC, Intel Xeon).", "r²SCAN relaxation of the stack in our DFT code, 10 runs (234 atoms): 187 to 462 s each on 16 vCPUs (AMD EPYC, Intel Xeon)."]}